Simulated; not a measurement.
{"formula": "Sr3Ce2ZrN6", "space_group": "C2/m", "property": "relaxed structure and formation energy", "method": {"name": "r²SCAN", "program": "dft", "known_error": "On compounds other than oxides and halides in our tests, it missed measured formation enthalpies by 0.06 eV per atom and volumes by 1.6% on average. Its competing phases and elements may have used any of our builds. Put on one zero, their energies agreed within 0.13 meV per atom in nine of ten, but about one magnetic run in fifty ended in another state."}, "notes": ["A learned potential took the relaxation's first steps, and DFT finished it. No distortion of lower symmetry was looked for, except any that an order of spins or orbitals brings, so the crystal may be unstable against one.", "The hull is built from a list of measured and predicted phases of these elements, in the same method. Most of those were relaxed by a learned potential and then loosely by DFT, which in a few left the potential's cell as it was.", "In our tests the cohesive energies of 22 transition metals missed by 0.4 eV per atom on average, and a compound carries its elements' errors in proportion.", "A label such as Sr1 counts that element's sites, in the structure's order.", "The formation energy is relative to fcc Sr (ferromagnetic in r²SCAN, unlike the real metal; the moments lower that metal by about 8 meV per Sr atom), fcc Ce, ω-Zr (lower in r²SCAN than its usual form) and N₂ molecules.", "Our list of phases has no other structure of this formula, so none was compared.", "The gap in r²SCAN is typically 20 to 30% too narrow, by our tests."], "structure": {"cell": {"a": 6.145, "b": 10.646, "c": 6.297, "beta": 108.96}, "sites": [["Sr", "2a", 0, 0, 0], ["Sr", "4g", 0, 0.3362, 0], ["Ce", "4h", 0, 0.1669, 0.5], ["Zr", "2d", 0, 0.5, 0.5], ["N", "4i", 0.249, 0, 0.7042], ["N", "8j", 0.2277, 0.3405, 0.7048]], "relaxed_in": "r²SCAN", "before_relaxation": {"source": "a calculated one from the Alexandria database", "space_group": "C2/m", "cell": {"a": 6.173, "b": 10.703, "c": 6.321, "beta": 108.92}, "sites": [["Sr", "2a", 0, 0, 0], ["Sr", "4g", 0, 0.3362, 0], ["Ce", "4h", 0, 0.1669, 0.5], ["Zr", "2d", 0, 0.5, 0.5], ["N", "4i", 0.2477, 0, 0.7041], ["N", "8j", 0.2285, 0.34, 0.7046]]}}, "values": {"formation_energy_eV_per_atom": -1.445, "energy_above_hull_meV_per_atom": 9, "cohesive_energy_eV_per_atom": 5.42, "band_gap_eV": 1.29, "gap_is_direct": true, "least_direct_gap_eV": 1.29, "density_g_per_cm3": 6.12, "volume_Å3_per_atom": 16.23, "magnetic_order": "none", "dimensions_of_bonding": 3, "is_polar": false, "nearest_neighbours_Å": {"Zr–N": 2.31, "Ce–N": 2.42, "Sr–N": 2.65}, "neighbours": {"Sr1": "6 N (4 at 2.67 and 2 at 2.77 Å) [SrN₆ octahedron, angles 79 to 101°]", "Sr2": "6 N (2 at 2.65, 2 at 2.67 and 2 at 2.79 Å) [SrN₆ octahedron, angles 79 to 99°]", "Ce": "6 N at 2.42 Å, 3 Ce at 3.55 Å and 3 Zr at 3.55 Å [CeN₆ octahedron, angles 80 to 97°]", "Zr": "6 N at 2.31 Å and 6 Ce at 3.55 Å [ZrN₆ octahedron, angles 85 to 95°]", "N1": "1 Zr at 2.31 Å, 2 Ce at 2.42 Å and 3 Sr (2 at 2.65 and 1 at 2.77 Å)", "N2": "1 Zr at 2.31 Å, 2 Ce at 2.42 Å and 3 Sr (2 at 2.67 and 1 at 2.79 Å)"}, "shortest_distances_of_other_pairs_Å": {"Sr–Sr": 3.49, "Sr–Zr": 3.6, "Sr–Ce": 3.62}, "lowest_mixture_of_other_formulas": [{"formula": "SrCeN2", "space_group": "R-3m", "share_of_atoms": 0.667, "formation_energy_eV_per_atom": -1.399, "structure_is_from": "the Materials Project"}, {"formula": "SrZrN2", "space_group": "P4/nmm", "share_of_atoms": 0.333, "formation_energy_eV_per_atom": -1.563, "structure_is_from": "the Materials Project"}], "energy_above_that_mixture_meV_per_atom": 9}, "notes_on_the_results": {"notes": ["Through its 6 N, each Sr shares edges with 6 Sr, 4 Ce and 2 Zr, and corners with 4 Ce and 2 Zr. Through its 6 N, Ce shares edges with 6 Sr, 3 Ce and 3 Zr, and corners with 6 Sr. Through its 6 N, Zr shares edges with 6 Sr and 6 Ce, and corners with 6 Sr.", "No moments survive from a start with parallel spins.", "The band gap is direct, at the zone-boundary point k = (0, 1, 0). Here k is in the reciprocal axes of the conventional cell."]}, "run_times": {"relaxation_and_ground_state": ["The learned potential PET-MAD, first guess at the structure, which DFT may not use (12 atoms): 13 s on 4 vCPUs (Intel Xeon).", "r²SCAN single point, 2 runs (12 atoms): 16 s (200 k-points) and 30 s (60 k-points, spin-polarised) on 4 vCPUs (Intel Xeon).", "r²SCAN relaxation (12 atoms, 60 k-points, 5 steps): 11 s on 16 vCPUs (Intel Xeon).", "r²SCAN single point with band energies (12 atoms, 60 k-points, bands at 118 k-points): 12 s on 16 vCPUs (Intel Xeon).", "r²SCAN single point with band energies (12 atoms, 60 k-points, bands at 40 k-points): 16 s on 4 vCPUs (Intel Xeon).", "Together these used 11 vCPU-minutes."]}}